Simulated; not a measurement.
{"formula": "Y2RuPt3Ge4", "space_group": "P-4m2", "property": "Bader charges", "method": {"name": "r²SCAN, with Bader's analysis of the density", "program": "our DFT code", "known_error": "In our tests on over 100 crystals, our DFT code's and VASP's mean charges of an element differed by 0.01 e in the median, and by about 0.3 e at most, in perchlorates, where our DFT code's match a calculation with all the electrons."}, "notes": ["Sites are numbered by element in the order of the structure's list, and are given only where an element's atoms differ by 0.05 e or more.", "A Bader charge is not an oxidation state: in a salt it's usually smaller, and in an alloy it also counts how the atoms share the space.", "Our own script averages the atoms' charges, and gives any maximum of the density on a bond between two like atoms of a non-metal or metalloid to those atoms.", "Electrons between the atoms, as in an electride, count as an atom's unless the density has a maximum there.", "The values leave out spin–orbit coupling."], "values": {"mean_charges_e": {"Y": 1.83, "Ru": -0.49, "Pt": -1.35, "Ge": 0.22}, "charges_of_unlike_sites_e": {"Pt1": -1.09, "Pt2": -1.48, "Ge1": 0.32, "Ge2": 0.31, "Ge3": 0.13}, "mean_basin_volumes_Å3": {"Y": 15.4, "Ru": 19.0, "Pt": 23.3, "Ge": 15.3}}, "structure": {"cell": {"a": 4.177, "c": 10.378}, "sites": [["Y", "2g", 0, 0.5, 0.2487], ["Ru", "1a", 0, 0, 0], ["Pt", "1b", 0.5, 0.5, 0], ["Pt", "2g", 0, 0.5, 0.6356], ["Ge", "1c", 0.5, 0.5, 0.5], ["Ge", "1d", 0, 0, 0.5], ["Ge", "2g", 0, 0.5, 0.8704]], "relaxed_in": "r²SCAN", "starting_structure": "a calculated one from the Alexandria database"}, "ground_state": {"method": "r²SCAN", "program": "our DFT code", "energy_above_hull_meV_per_atom": 0, "magnetic_order": "none"}, "run_times": {"this_property": ["Our DFT code, r²SCAN single point with Bader charges (10 atoms, 486 k-points): 70 s on 4 vCPUs (AMD EPYC)."]}}